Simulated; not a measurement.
{"formula": "K3Na2SnP3", "space_group": "Cmce", "property": "point defect", "of": {"defect": "Na on Sn's site"}, "method": {"name": "r²SCAN+rVV10 supercell at one k-point, searched from several starting structures in PBEsol, corrected for its size, and set against HSE06's band edges", "program": "VASP 6.6.1, with our DFT code for the band edges and the permittivity, and pydefect 0.10.1 for the correction", "known_error": "This sort of defect wasn't checked systematically, but donors' levels deeper than 0.1 eV were 0.4 eV from measured ones on average, and anion vacancies' 0.6 eV, and localised holes were up to 0.8 eV too deep; formation energies were 0.5 eV off for Schottky and Frenkel pairs, nearly all in halides, and a like calculation of neutral oxygen vacancies was 0.8 eV off."}, "notes": ["Charges from +3 to −3 were calculated, in a supercell of 72 atoms whose images lie 10.5 Å apart. There, at one mean-value k-point, away from Γ, VASP relaxed 27 defect structures with PBEsol, and then, with r²SCAN+rVV10, the best at each charge that the defect held. A relaxation stops, often at its first step in the second functional, once it is predicted to gain under 4 meV more in the first or 8 meV in the second, and that gain is counted. One that runs out of steps may have up to 50 meV left. The size correction (after Kumagai and Oba) uses a static permittivity of 8.6 to 13.2 by axis.", "The remaining notes are on the crystal's structure and ground state.", "The gap in r²SCAN+rVV10 is typically 20 to 30% too narrow, by our tests."], "caution": "Some of these results are doubtful; see the notes after them.", "values": {"host_band_gap_eV": 1.82, "stable_charges": [2, 1, -1, -2, -3], "further_charges_may_be_stable": true, "transition_levels": [{"charges": "+2/+1", "above_valence_band_eV": 0.41, "below_conduction_band_eV": 1.41}, {"charges": "+1/-1", "above_valence_band_eV": 0.48, "below_conduction_band_eV": 1.34}, {"charges": "-1/-2", "above_valence_band_eV": null, "below_conduction_band_eV": null}, {"charges": "-2/-3", "above_valence_band_eV": 1.74, "below_conduction_band_eV": 0.08, "kind": "hole localised at the defect"}], "formation_energy_with_fermi_level_at_valence_band_top_eV": {"+2": 1.14, "+1": 1.55, "0": 2.09, "-1": 2.52, "-2": 3.56, "-3": 5.3}, "formation_energy_with_fermi_level_in_mid_gap_eV": 1.6, "growth_for_these_energies": {"favours_the_defect": "most", "chemical_potentials_from_elements_at_0_K_eV": {"Na": -0.29, "Sn": -0.78}, "in_equilibrium_with": ["solid K₅P₄ (structure by analogy)", "solid Na₃P from the Materials Project", "solid K₂NaP (structure by analogy)"]}, "opposite_growth": {"chemical_potentials_from_elements_at_0_K_eV": {"Na": -0.58, "Sn": -0.22}, "in_equilibrium_with": ["solid KSnP (structure by analogy)"], "adds_to_formation_energy_eV": 0.85}, "unpaired_electrons": {"+2": 1, "+1": 0, "-1": 2, "-2": 1, "-3": 0}, "capture_of_a_carrier": {"charge_before": 0, "captures": "electron", "zero_phonon_line_eV": 1.4, "relaxation_energy_eV": 0.17, "mean_phonon_energy_meV": null, "huang_rhys_factor": null, "classical_barrier_to_nonradiative_capture_eV": null, "emission_peak_if_radiative_eV": 1.23, "emission_width_at_300_K_eV": 0.22}}, "structure": {"cell": {"a": 19.827, "b": 6.617, "c": 14.904}, "sites": [["K", "8f", 0, 0.2359, 0.1802], ["K", "16g", 0.1673, 0.228, 0.8239], ["Na", "8d", 0.0808, 0, 0], ["Na", "8d", 0.2446, 0, 0], ["Sn", "8d", 0.4114, 0, 0], ["P", "8f", 0, 0.2043, 0.407], ["P", "16g", 0.1583, 0.2205, 0.604]], "relaxed_in": "r²SCAN+rVV10", "starting_structure": "a calculated one from the Materials Project"}, "ground_state": {"method": "r²SCAN+rVV10", "program": "our DFT code", "energy_above_hull_meV_per_atom": 0, "magnetic_order": "none"}, "notes_on_the_results": {"notes": ["Aligned by the mean electrostatic potential, HSE06's valence-band top lies 0.27 eV below r²SCAN+rVV10's, and its conduction-band bottom 0.10 eV above r²SCAN+rVV10's, whose gap is 1.45 eV with the supercell's settings. These values leave out spin–orbit coupling, which hardly changes the ground state's gap. Unless it is said below, a deep level stays put while those edges move, so its depth changes by that edge's shift.", "The level (+1/−1) takes more than one electron at once, but there the charge 0 lies 0.06 eV higher, so near that a negative U isn't shown. The level (−1/−2) isn't settled, since if the localised hole comes out too deep, it comes out too near the valence band. The crossing (−1/−3) doesn't depend on that, and lies 1.39 eV above the valence-band top. At the level (−2/−3) the hole is localised on a single P (one with 5 K and 4 Na neighbours). Its energy is taken from the orbital that it empties, in the distorted cell with that orbital filled, since r²SCAN would spread it out, and moves with the valence-band top from r²SCAN to HSE06.", "At a charge of −3, it has 4 P at 2.87 Å, 3 Na at 3.20 Å, 3 K at 3.32 to 3.48 Å and 1 Sn at 3.35 Å, where Sn had 4 P at 2.54 to 2.61 Å, 3 Na at 3.31 Å, 1 Sn at 3.51 Å and 1 K at 3.65 Å. At a charge of −1, with two unpaired electrons and 62% of the atoms' spin on two P, it has 4 P at 2.79 to 2.85 Å, 3 Na at 3.25 to 3.29 Å and 1 Sn at 3.36 Å, where Sn had 4 P at 2.54 to 2.61 Å, 3 Na at 3.31 Å and 1 Sn at 3.51 Å. At a charge of +1, it has 4 P at 2.76 to 3.21 Å and 2 Na at 3.21 to 3.29 Å, where Sn had 4 P at 2.54 to 2.61 Å and 2 Na at 3.31 Å, and lies 0.3 Å off the site, and one P atom has moved 3.7 Å off its site, and two P have formed a bond of 2.26 Å. At a charge of +2, with one unpaired electron and 60% of the atoms' spin on two P, it has 4 P at 2.75 to 3.26 Å and 2 Na at 3.27 to 3.32 Å, where Sn had 4 P at 2.54 to 2.61 Å and 2 Na at 3.31 Å, and lies 0.3 Å off the site, and one P atom has moved 3.7 Å off its site, and two P have formed a bond of 2.18 Å. At a charge of −2 the defect has the localised hole. 52% of its orbital is on one P, with 16% in all on two more P, up to 4.6 Å away. The first P's 4 bonds to Na, of 2.83 to 2.91 Å, lengthen by between 0.02 and 0.05 Å, and its 5 bonds to K, of 3.10 to 3.34 Å, lengthen by between 0.05 and 0.09 Å.", "At a charge of 0 the defect can capture an electron from the conduction-band bottom, which frees 1.40 eV. The atoms then move, by 1.2 amu^½ Å in mass-weighted distance, and give 0.17 eV to phonons, so the emission peaks at 1.23 eV. Of that relaxation, 0.12 eV is the correction for the cell's size, mostly for the ions' polarisation beyond it. The motion and its forces are only those within the cell. They relax too little within the cell for the phonons' energy to be told from noise, but by a classical estimate the band is 0.22 eV wide at half its height at 300 K. As it came, that energy is 24 meV, for a Huang–Rhys factor of 7.0, which is only for information. The two states' parabolas cross 2.2 eV up, which is the classical barrier to capture without light. Any error in HSE06's gap passes into these energies. This capture is at the level (0/−1), 0.43 eV above the valence-band top and 1.40 eV below the conduction-band bottom. That isn't among the levels above, since the state at a charge of 0 misses being stable by 0.06 eV where it comes nearest. In that state, with three unpaired electrons and 60% of the atoms' spin on three P, it has 4 P at 2.79 to 2.83 Å, 3 Na at 3.26 to 3.30 Å and 1 Sn at 3.38 Å, where Sn had 4 P at 2.54 to 2.61 Å, 3 Na at 3.31 Å and 1 Sn at 3.51 Å. With so little relaxation the barrier can't be told from noise either. In our tests in GaN, this method's emission peaks were 0.15 to 0.9 eV too low.", "These numbers aren't settled, and are only for information. With the Fermi level at the valence-band top, the formation energy came out at 1.28 eV at a charge of +3. Counted from the valence-band top, the runs put the level (−1/−2) at 1.05 eV.", "With the Fermi level less than 0.06 eV below the conduction-band bottom its energy is below zero, so it would form until it had pushed the Fermi level back.", "The size correction reaches 1.6 eV, so the energy at a charge of −3 is less sure. The level (−2/−3) lies so near the conduction-band bottom that the charge −3 may not be stable. Each charge's spin was chosen at a k-point that splits degenerate levels, and in PBEsol unless another came close there, so a higher one may be the true one. This Na has no valence electron left to give once the defect's charge is −3, so at +1 the further holes are on the host's atoms. Only the nearest neighbours are listed, so longer bonds may be left out."]}, "run_times": {"this_property": ["Our DFT code, r²SCAN single point (36 atoms, 12 k-points): 25 s on 4 vCPUs (AMD EPYC).", "Our DFT code, r²SCAN single point (36 atoms, 48 k-points): 17 s on 16 vCPUs (AMD EPYC).", "Our DFT code, r²SCAN single point with band energies, 3 runs (36 atoms): from 10 s (24 k-points, bands at 4 k-points) to 27 s (12 k-points, bands at 59 k-points) on 16 vCPUs (AMD EPYC), summing to 57 s.", "Our DFT code, HSE06 single point with band energies (36 atoms, 6 k-points, bands at 2 k-points): 2.8 min on 32 vCPUs (Intel Xeon).", "Our DFT code, r²SCAN DFPT Γ-point phonons, permittivity and Born charges with their ground state (36 atoms, 16 k-points, further k-points of its own for the field's response): 3.0 min on 16 vCPUs (AMD EPYC).", "pydefect, finite-size charge corrections, 34 runs: 2 to 5 s each on 4 vCPUs, summing to 78 s.", "Its runs, timed or not, include those on the perfect crystal, and any on an element, but not those behind its hull of competing phases."]}}